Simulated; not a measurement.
{"material": "Re(0001) on ZrO₂(−111) (baddeleyite structure)", "family": "metal films on oxides and halides", "design": {"metal": "Re(0001)", "substrate": "ZrO2(-111)"}, "interface": "Re(0001) on ZrO₂(−111) (baddeleyite structure)", "metal_structure": "hcp", "model": "A clean film on a clean face, at 0 K. It is strained to a common cell with at least six of its atoms to a layer, and never to a smaller one or a multiple of that, even where the two lattices match, so it usually meets the face at many different sites. The work of adhesion is the work to part them, or twice the metal's surface energy if that is less. The contact angle follows from it by the Young–Dupré equation.", "method": "r²SCAN+rVV10 with PAW at 450 eV, in the DFT code. The learned potential PET-MAD searched for the face's reconstruction and the film's placing, and DFT relaxed the lowest that it found, with the ceramic's lower half held and the film's outer layers rigid. There is no dipole correction. Each material's crystal and surface energy, and an insulator's band edges, were calculated once beforehand, and aren't among this design's timed runs.", "check_against_measurements": {"summary": "The work of adhesion was compared with published wetting, mostly read at second hand (Harding 1970, Ogino 1973, Li 1992, Gladkikh 2015, and others). Nearly all is of liquid drops, whose works were divided by 0.78, the median ratio of the liquids' measured tensions to the calculated surface energies. On 46 pairs, changes were 0.73 J/m² off, against 0.84 for predicting none, but changes of substrate alone were no better than predicting none, and Fe, Co and Ni on silica came out about 1 J/m² too low. So the least change is supported only for a change of metal. A single contact angle, fitted to all pairs, does better, at 0.60. Pairs that reacted in the laboratory were left out, though some are allowed here, such as Ti on MgO. The angle was not scored, and the height and the barrier are unchecked. Three pairs that were found later, on Y₂O₃ and BaTiO₃, were missed by 0.4 to 0.6 J/m², and leave those figures nearly as they are. Only 16 of the listed crystals were compared, so the rest are unchecked, as are films of Sb, Bi and compounds.", "properties": {"work of adhesion": {"bar": "missed, with an error in a change of 0.73 J/m² where at most 0.45 was allowed, and 73% of signs right where 80% were needed", "least_change_taken_as_resolved": "0.8 J/m²"}}, "failed": {"a work of adhesion's change between two substrates": "an error in a change of 0.68 J/m², against a bar of 0.45 and 0.60 for predicting no change"}}, "known_limit": "The work to part is the strained film's, while the metal's surface energy is the unstrained one. The contact angle, the cap on the work of adhesion and any interface energy therefore mix the two, and may be biased where the strain changes the film's area by over 5%, as it does in this cell. The size of that bias wasn't calculated.", "work_of_adhesion_J_per_m2": 1.66, "work_to_part_J_per_m2": 1.66, "work_to_part_before_sides_relax_J_per_m2": 2.37, "work_to_part_by_PET_MAD_J_per_m2": 1.47, "contact_angle_degrees": 119, "metal_surface_energy_J_per_m2": 3.21, "ceramic_surface_energy_mean_of_both_faces_J_per_m2": 1.38, "first_layer_above_highest_ceramic_atom_angstrom": 1.66, "first_layer_to_nearest_ceramic_atom": {"Re–O": {"least_angstrom": 1.98, "mean_angstrom": 2.45}, "Re–Zr": {"least_angstrom": 2.81, "mean_angstrom": 3.22}}, "area_angstrom2": 133.0, "film_principal_strains": [0.0518, 0.0147], "angle_as_laid_between_film_shortest_in_plane_bond_and_face_shortest_repeat_degrees": 21.1, "k_mesh": [4, 2, 1], "electron_barrier_with_HSE06_edges_eV": 1.63, "ceramic_HSE06_gap_on_its_mesh_eV": 5.23, "barrier_range_over_the_middle_atoms_eV": 0.77, "barrier_definition": "The bulk's HSE06 conduction edge, lined up on the electrostatic potential at the slab's middle atoms, less the slab's r²SCAN+rVV10 Fermi level. The range is the span of those atoms' line-ups. That span is between single sites of a thin, relaxed slab, and isn't the mean's error. In 101 test designs the innermost atoms alone moved the mean by at most about 0.25 eV.", "bulk_HSE06_and_r2SCAN_edges_seconds_on_16_CPUs": 103, "structure_relaxed_by_PET_MAD": {"cell_angstrom": [[-3.5, 6.566, 0.0], [-16.764, -6.566, 0.0], [0.0, 0.0, 27.993]], "elements": ["O", "O", "O", "O", "O", "O", "O", "O", "O", "Zr", "Zr", "Zr", "O", "O", "O", "Zr", "Zr", "Zr", "Zr", "Zr", "Zr", "O", "O", "O", "Zr", "Zr", "Zr", "O", "O", "O", "O", "O", "O", "O", "O", "O", "O", "O", "O", "O", "O", "O", "O", "O", "O", "Zr", "Zr", "Zr", "O", "O", "O", "Zr", "Zr", "Zr", "Zr", "Zr", "Zr", "O", "O", "O", "Zr", "Zr", "Zr", "O", "O", "O", "O", "O", "O", "O", "O", "O", "O", "O", "O", "O", "O", "O", "O", "O", "O", "Zr", "Zr", "Zr", "O", "O", "O", "Zr", "Zr", "Zr", "Zr", "Zr", "Zr", "O", "O", "O", "Zr", "Zr", "Zr", "O", "O", "O", "O", "O", "O", "O", "O", "O", "Re", "Re", "Re", "Re", "Re", "Re", "Re", "Re", "Re", "Re", "Re", "Re", "Re", "Re", "Re", "Re", "Re", "Re", "Re", "Re", "Re", "Re", "Re", "Re", "Re", "Re", "Re", "Re", "Re", "Re", "Re", "Re", "Re", "Re", "Re", "Re", "Re", "Re", "Re", "Re", "Re", "Re", "Re", "Re", "Re", "Re", "Re", "Re", "Re", "Re", "Re", "Re", "Re", "Re", "Re", "Re", "Re", "Re", "Re", "Re", "Re", "Re", "Re", "Re", "Re", "Re", "Re", "Re", "Re", "Re", "Re", "Re", "Re", "Re", "Re", "Re"], "positions_angstrom": [[-11.781, 1.572, 5.5], [-5.027, 1.572, 5.5], [-15.036, -4.994, 5.5], [-8.807, 2.448, 5.938], [-2.052, 2.448, 5.938], [-12.062, -4.118, 5.938], [-6.785, -0.765, 6.017], [-3.531, 5.801, 6.017], [-13.54, -0.765, 6.017], [-6.798, 1.498, 6.373], [-16.807, -5.068, 6.373], [-13.553, 1.498, 6.373], [-6.641, 3.634, 6.358], [-16.65, -2.932, 6.358], [-9.896, -2.932, 6.358], [-8.654, 4.407, 6.643], [-18.663, -2.158, 6.643], [-11.909, -2.158, 6.643], [-5.319, 5.115, 6.913], [-15.328, -1.451, 6.913], [-8.573, -1.451, 6.913], [-3.784, -0.566, 6.698], [-17.293, -0.566, 6.698], [-10.539, -0.566, 6.698], [-10.41, 1.501, 6.938], [-3.656, 1.501, 6.938], [-13.665, -5.064, 6.938], [-10.614, 3.671, 7.44], [-3.859, 3.671, 7.44], [-13.868, -2.895, 7.44], [-8.41, 0.525, 7.634], [-1.655, 0.525, 7.634], [-15.164, 0.525, 7.634], [-12.379, 1.45, 7.989], [-5.624, 1.45, 7.989], [-15.634, -5.116, 7.989], [-8.408, 4.09, 8.623], [-18.417, -2.476, 8.623], [-11.662, -2.476, 8.623], [-5.605, 4.805, 9.0], [-15.614, -1.76, 9.0], [-8.859, -1.76, 9.0], [-10.139, 1.708, 9.226], [-3.384, 1.708, 9.226], [-13.394, -4.858, 9.226], [-6.884, -2.649, 9.546], [-3.63, 3.917, 9.546], [-13.639, -2.649, 9.546], [-6.666, -0.604, 9.634], [-3.412, 5.962, 9.634], [-13.421, -0.604, 9.634], [-8.634, 0.29, 9.808], [-1.88, 0.29, 9.808], [-15.389, 0.29, 9.808], [-12.12, 0.954, 9.969], [-5.365, 0.954, 9.969], [-15.375, -5.611, 9.969], [-7.344, 1.846, 10.182], [-17.36, -4.726, 10.212], [-14.098, 1.858, 10.202], [-7.123, 3.876, 10.253], [-17.129, -2.688, 10.22], [-10.397, -2.679, 10.254], [-3.842, -0.474, 10.577], [-17.359, -0.474, 10.514], [-10.593, -0.476, 10.552], [-11.898, 3.009, 10.809], [-5.132, 2.989, 10.812], [-15.142, -3.597, 10.787], [-9.087, 3.844, 11.173], [-2.321, 3.853, 11.159], [-12.356, -2.711, 11.217], [-1.607, -0.323, 11.844], [-15.142, -0.326, 11.745], [-8.413, -0.279, 11.853], [-12.341, 0.661, 12.13], [-5.64, 0.717, 12.188], [-15.598, -5.952, 12.172], [-6.865, 4.053, 12.412], [-16.852, -2.501, 12.356], [-10.146, -2.464, 12.435], [-3.616, -0.256, 12.68], [-17.129, -0.255, 12.617], [-10.421, -0.267, 12.674], [-10.175, 1.774, 12.774], [-3.379, 1.747, 12.72], [-13.429, -4.736, 12.762], [-12.141, 2.654, 12.969], [-5.393, 2.669, 13.037], [-15.429, -3.933, 12.976], [-8.846, 3.33, 13.185], [-1.998, 3.278, 13.135], [-12.071, -3.245, 13.24], [-7.359, -2.44, 13.664], [-3.937, 4.05, 13.617], [-14.26, -2.396, 13.652], [-3.781, 6.212, 13.409], [-13.879, -0.255, 13.359], [-7.087, -0.261, 13.402], [-7.436, 1.9, 13.77], [-17.33, -4.727, 13.666], [-13.973, 1.886, 13.689], [-5.178, -1.181, 13.78], [-18.51, -1.255, 13.822], [-12.021, -1.187, 13.822], [-2.325, -0.627, 14.29], [-15.796, -0.189, 14.131], [-9.227, -0.395, 14.404], [-30.056, -4.664, 15.806], [-32.593, -3.666, 16.131], [-27.601, -2.948, 15.834], [-30.248, -1.865, 16.006], [-32.811, -0.88, 15.942], [-22.684, -2.049, 15.962], [-25.441, -1.162, 15.91], [-28.189, -0.169, 16.068], [-27.128, -5.606, 15.959], [-20.346, -0.42, 16.19], [-23.036, 0.543, 15.984], [-25.769, 1.565, 16.01], [-24.779, -4.008, 15.909], [-15.525, 0.198, 16.033], [-18.116, 1.321, 16.018], [-20.83, 2.218, 15.812], [-20.179, -3.205, 15.882], [-18.303, 3.949, 15.788], [-17.912, -1.53, 15.896], [-28.302, -4.416, 17.987], [-30.915, -3.41, 18.08], [-26.015, -2.687, 17.969], [-28.657, -1.711, 18.068], [-31.353, -0.606, 18.059], [-21.097, -2.021, 18.09], [-23.772, -0.933, 18.034], [-26.404, 0.061, 18.097], [-25.591, -5.408, 18.088], [-18.7, -0.291, 18.113], [-21.499, 0.842, 18.09], [-24.168, 1.839, 18.049], [-23.335, -3.709, 18.058], [-30.526, -6.142, 18.0], [-16.499, 1.428, 18.131], [-19.208, 2.531, 17.984], [-21.889, 3.535, 17.935], [-33.682, -2.319, 18.039], [-16.075, -1.351, 17.993], [-29.93, -4.646, 20.268], [-32.616, -3.61, 20.268], [-27.652, -2.919, 20.268], [-30.338, -1.882, 20.268], [-33.023, -0.845, 20.268], [-22.688, -2.228, 20.268], [-25.373, -1.191, 20.268], [-28.059, -0.154, 20.268], [-27.245, -5.683, 20.268], [-20.409, -0.5, 20.268], [-23.095, 0.537, 20.268], [-25.78, 1.574, 20.268], [-24.966, -3.955, 20.268], [-15.445, 0.191, 20.268], [-18.131, 1.228, 20.268], [-20.816, 2.265, 20.268], [-20.002, -3.264, 20.268], [-18.538, 3.993, 20.268], [-17.724, -1.536, 20.268], [-28.276, -4.416, 22.493], [-30.961, -3.379, 22.493], [-25.997, -2.688, 22.493], [-28.683, -1.652, 22.493], [-31.368, -0.615, 22.493], [-21.033, -1.997, 22.493], [-23.719, -0.96, 22.493], [-26.404, 0.076, 22.493], [-25.59, -5.453, 22.493], [-18.755, -0.269, 22.493], [-21.44, 0.767, 22.493], [-24.126, 1.804, 22.493], [-23.312, -3.725, 22.493], [-30.554, -6.144, 22.493], [-16.476, 1.458, 22.493], [-19.162, 2.495, 22.493], [-21.847, 3.532, 22.493], [-33.647, -2.343, 22.493], [-16.069, -1.306, 22.493]]}, "structure_relaxed_by_DFT": {"cell_angstrom": [[-3.5, 6.566, 0.0], [-16.764, -6.566, 0.0], [0.0, 0.0, 27.993]], "elements": ["O", "O", "O", "O", "O", "O", "O", "O", "O", "Zr", "Zr", "Zr", "O", "O", "O", "Zr", "Zr", "Zr", "Zr", "Zr", "Zr", "O", "O", "O", "Zr", "Zr", "Zr", "O", "O", "O", "O", "O", "O", "O", "O", "O", "O", "O", "O", "O", "O", "O", "O", "O", "O", "Zr", "Zr", "Zr", "O", "O", "O", "Zr", "Zr", "Zr", "Zr", "Zr", "Zr", "O", "O", "O", "Zr", "Zr", "Zr", "O", "O", "O", "O", "O", "O", "O", "O", "O", "O", "O", "O", "O", "O", "O", "O", "O", "O", "Zr", "Zr", "Zr", "O", "O", "O", "Zr", "Zr", "Zr", "Zr", "Zr", "Zr", "O", "O", "O", "Zr", "Zr", "Zr", "O", "O", "O", "O", "O", "O", "O", "O", "O", "Re", "Re", "Re", "Re", "Re", "Re", "Re", "Re", "Re", "Re", "Re", "Re", "Re", "Re", "Re", "Re", "Re", "Re", "Re", "Re", "Re", "Re", "Re", "Re", "Re", "Re", "Re", "Re", "Re", "Re", "Re", "Re", "Re", "Re", "Re", "Re", "Re", "Re", "Re", "Re", "Re", "Re", "Re", "Re", "Re", "Re", "Re", "Re", "Re", "Re", "Re", "Re", "Re", "Re", "Re", "Re", "Re", "Re", "Re", "Re", "Re", "Re", "Re", "Re", "Re", "Re", "Re", "Re", "Re", "Re", "Re", "Re", "Re", "Re", "Re", "Re"], "positions_angstrom": [[-11.781, 1.572, 5.5], [-5.027, 1.572, 5.5], [-15.036, -4.994, 5.5], [-8.807, 2.448, 5.938], [-2.052, 2.448, 5.938], [-12.062, -4.118, 5.938], [-6.785, -0.765, 6.017], [-3.531, 5.801, 6.017], [-13.54, -0.765, 6.017], [-6.798, 1.498, 6.373], [-16.807, -5.068, 6.373], [-13.553, 1.498, 6.373], [-6.641, 3.634, 6.358], [-16.65, -2.932, 6.358], [-9.896, -2.932, 6.358], [-8.654, 4.407, 6.643], [-18.663, -2.158, 6.643], [-11.909, -2.158, 6.643], [-5.319, 5.115, 6.913], [-15.328, -1.451, 6.913], [-8.573, -1.451, 6.913], [-3.784, -0.566, 6.698], [-17.293, -0.566, 6.698], [-10.539, -0.566, 6.698], [-10.41, 1.501, 6.938], [-3.656, 1.501, 6.938], [-13.665, -5.064, 6.938], [-10.614, 3.671, 7.44], [-3.859, 3.671, 7.44], [-13.868, -2.895, 7.44], [-8.41, 0.525, 7.634], [-1.655, 0.525, 7.634], [-15.164, 0.525, 7.634], [-12.379, 1.45, 7.989], [-5.624, 1.45, 7.989], [-15.634, -5.116, 7.989], [-8.408, 4.09, 8.623], [-18.417, -2.476, 8.623], [-11.662, -2.476, 8.623], [-5.605, 4.805, 9.0], [-15.614, -1.76, 9.0], [-8.859, -1.76, 9.0], [-10.139, 1.708, 9.226], [-3.384, 1.708, 9.226], [-13.394, -4.858, 9.226], [-6.884, -2.649, 9.546], [-3.63, 3.917, 9.546], [-13.639, -2.649, 9.546], [-6.666, -0.604, 9.634], [-3.412, 5.962, 9.634], [-13.421, -0.604, 9.634], [-8.634, 0.29, 9.808], [-1.88, 0.29, 9.808], [-15.389, 0.29, 9.808], [-12.12, 0.954, 9.969], [-5.365, 0.954, 9.969], [-15.375, -5.611, 9.969], [-7.351, 1.849, 10.165], [-17.356, -4.722, 10.181], [-14.098, 1.859, 10.164], [-7.123, 3.877, 10.252], [-17.13, -2.691, 10.221], [-10.396, -2.678, 10.262], [-3.857, -0.483, 10.548], [-17.36, -0.478, 10.514], [-10.609, -0.48, 10.537], [-11.9, 3.008, 10.794], [-5.139, 2.99, 10.781], [-15.139, -3.593, 10.776], [-9.094, 3.838, 11.164], [-2.313, 3.842, 11.13], [-12.361, -2.752, 11.195], [-1.62, -0.318, 11.796], [-15.158, -0.251, 11.772], [-8.408, -0.299, 11.797], [-12.342, 0.669, 12.128], [-5.634, 0.706, 12.163], [-15.607, -5.934, 12.154], [-6.867, 4.039, 12.392], [-16.863, -2.511, 12.34], [-10.147, -2.474, 12.42], [-3.627, -0.256, 12.672], [-17.134, -0.26, 12.631], [-10.394, -0.262, 12.685], [-10.164, 1.782, 12.764], [-3.368, 1.746, 12.67], [-13.44, -4.786, 12.85], [-12.153, 2.653, 12.961], [-5.383, 2.663, 13.011], [-15.456, -3.931, 12.97], [-8.826, 3.312, 13.172], [-2.014, 3.267, 13.11], [-12.087, -3.249, 13.233], [-7.348, -2.45, 13.623], [-3.964, 4.068, 13.486], [-14.213, -2.417, 13.559], [-3.812, 6.196, 13.377], [-13.866, -0.26, 13.38], [-7.09, -0.29, 13.367], [-7.373, 1.884, 13.771], [-17.344, -4.737, 13.652], [-14.008, 1.875, 13.65], [-5.179, -1.204, 13.756], [-18.566, -1.264, 13.765], [-12.013, -1.184, 13.791], [-2.318, -0.586, 14.236], [-15.832, -0.429, 14.215], [-9.122, -0.363, 14.302], [-30.052, -4.655, 15.834], [-32.593, -3.64, 16.12], [-27.614, -2.889, 15.832], [-30.302, -1.847, 16.042], [-32.815, -0.852, 15.961], [-22.679, -2.038, 15.973], [-25.452, -1.157, 15.921], [-28.186, -0.147, 16.067], [-27.18, -5.603, 16.025], [-20.377, -0.396, 16.177], [-23.104, 0.566, 15.962], [-25.81, 1.634, 15.969], [-24.811, -3.985, 15.949], [-15.491, 0.255, 16.039], [-18.103, 1.334, 16.02], [-20.877, 2.207, 15.836], [-20.185, -3.19, 15.928], [-18.202, 3.942, 15.722], [-17.979, -1.442, 15.864], [-28.294, -4.378, 17.974], [-30.91, -3.37, 18.061], [-26.004, -2.659, 17.986], [-28.647, -1.659, 18.04], [-31.37, -0.589, 18.081], [-21.116, -1.979, 18.09], [-23.77, -0.902, 18.03], [-26.399, 0.104, 18.048], [-25.604, -5.398, 18.079], [-18.729, -0.259, 18.092], [-21.534, 0.873, 18.072], [-24.174, 1.88, 18.018], [-23.346, -3.661, 18.035], [-30.517, -6.111, 18.012], [-16.523, 1.453, 18.117], [-19.224, 2.571, 17.956], [-21.874, 3.583, 17.934], [-33.694, -2.286, 18.041], [-16.075, -1.312, 17.933], [-29.908, -4.589, 20.268], [-32.594, -3.552, 20.268], [-27.63, -2.861, 20.268], [-30.315, -1.824, 20.268], [-33.001, -0.787, 20.268], [-22.665, -2.17, 20.268], [-25.351, -1.133, 20.268], [-28.037, -0.096, 20.268], [-27.222, -5.625, 20.268], [-20.387, -0.442, 20.268], [-23.073, 0.595, 20.268], [-25.758, 1.632, 20.268], [-24.944, -3.897, 20.268], [-15.423, 0.249, 20.268], [-18.108, 1.286, 20.268], [-20.794, 2.323, 20.268], [-19.98, -3.206, 20.268], [-18.516, 4.051, 20.268], [-17.701, -1.478, 20.268], [-28.254, -4.358, 22.493], [-30.939, -3.322, 22.493], [-25.975, -2.63, 22.493], [-28.661, -1.594, 22.493], [-31.346, -0.557, 22.493], [-21.011, -1.939, 22.493], [-23.696, -0.902, 22.493], [-26.382, 0.134, 22.493], [-25.568, -5.395, 22.493], [-18.732, -0.211, 22.493], [-21.418, 0.825, 22.493], [-24.104, 1.862, 22.493], [-23.289, -3.667, 22.493], [-30.532, -6.086, 22.493], [-16.454, 1.516, 22.493], [-19.139, 2.553, 22.493], [-21.825, 3.59, 22.493], [-33.625, -2.285, 22.493], [-16.047, -1.248, 22.493]]}, "run_times": ["search of a film's placings with PET-MAD (184 atoms): 145 s on 16 vCPUs (Intel Xeon).", "r²SCAN+rVV10 relaxation of a slab, 5 runs (76 to 184 atoms): 43 to 1,325 s each on 16 vCPUs (AMD EPYC, Intel Xeon).", "r²SCAN+rVV10 levels of a slab (184 atoms): 179 s on 16 vCPUs (AMD EPYC)."]}